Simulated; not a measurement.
{"formula": "V4Mo3", "space_group": "R-3m", "property": "relaxed structure and formation energy", "method": {"name": "r²SCAN", "program": "dft", "known_error": "On alloys and other crystals with few anions or none in our tests, it missed measured formation enthalpies by 0.05 eV per atom and volumes by 1.5% on average. Its competing phases and elements may have used any of our builds. Put on one zero, their energies agreed within 0.13 meV per atom in nine of ten, but about one magnetic run in fifty ended in another state."}, "notes": ["A learned potential took the relaxation's first steps, and DFT finished it. No distortion of lower symmetry was looked for, except any that an order of spins or orbitals brings, so the crystal may be unstable against one.", "The hull is built from a list of measured and predicted phases of these elements, in the same method. Most of those were relaxed by a learned potential and then loosely by DFT, which in a few left the potential's cell as it was.", "In our tests the cohesive energies of 22 transition metals missed by 0.4 eV per atom on average, and a compound carries its elements' errors in proportion.", "The states at the Fermi level are averaged over about 0.1 eV.", "A label such as V1 counts that element's sites, in the structure's order.", "The formation energy is relative to bcc V and bcc Mo.", "Our list of phases has no other structure of this formula, so none was compared."], "structure": {"cell": {"a": 4.29, "c": 18.64}, "sites": [["V", "6c", 0, 0, 0.141], ["V", "6c", 0, 0, 0.2856], ["Mo", "3a", 0, 0, 0], ["Mo", "6c", 0, 0, 0.4299]], "relaxed_in": "r²SCAN", "before_relaxation": {"source": "a calculated one from the Alexandria database", "space_group": "R-3m", "cell": {"a": 4.32, "c": 18.736}, "sites": [["V", "6c", 0, 0, 0.1415], ["V", "6c", 0, 0, 0.2856], ["Mo", "3a", 0, 0, 0], ["Mo", "6c", 0, 0, 0.4297]]}}, "values": {"formation_energy_eV_per_atom": -0.121, "energy_above_hull_meV_per_atom": 2, "cohesive_energy_eV_per_atom": 5.2, "band_gap_eV": 0.0, "states_at_fermi_level_per_eV_per_atom": 0.82, "unenhanced_sommerfeld_coefficient_mJ_per_K2_per_mol_of_atoms": 1.94, "density_g_per_cm3": 8.24, "volume_Å3_per_atom": 14.15, "magnetic_order": "none", "dimensions_of_bonding": 3, "is_polar": false, "nearest_neighbours_Å": {"V–Mo": 2.61}, "neighbours": {"V1": "7 Mo (3 at 2.61, 1 at 2.63 and 3 at 3.05 Å) and 7 V (3 at 2.66, 1 at 2.70 and 3 at 3.03 Å)", "V2": "7 Mo (3 at 2.63, 3 at 2.64 and 1 at 2.69 Å) and 7 V (1 at 2.70, 3 at 3.03 and 3 at 3.05 Å)", "Mo1": "8 V at 2.63 Å and 6 Mo at 3.06 Å", "Mo2": "10 V (7 at 2.61 to 2.69 and 3 at 3.05 Å) and 4 Mo (1 at 2.61 and 3 at 3.06 Å)"}, "lowest_mixture_of_other_formulas": [{"formula": "V3Mo2", "space_group": "R-3m", "share_of_atoms": 0.714, "formation_energy_eV_per_atom": -0.121, "structure_is_by_analogy": true}, {"formula": "VMo", "space_group": "Pm-3m", "share_of_atoms": 0.286, "formation_energy_eV_per_atom": -0.13, "structure_is_from": "OQMD"}], "energy_above_that_mixture_meV_per_atom": 2}, "notes_on_the_results": {"notes": ["The relaxed crystal is itself among the listed phases, one from Alexandria.", "No lower state came from starting with parallel or opposed spins."]}, "run_times": {"relaxation_and_ground_state": ["The learned potential PET-OMat, first guess at the structure, which DFT may not use (7 atoms): 10 s on 4 vCPUs (AMD EPYC).", "r²SCAN single point, 16 runs: from 6 s (7 atoms, 320 k-points, light settings) to 20 s (14 atoms, 169 k-points, spin-polarised, light settings) on 4 vCPUs (AMD EPYC), summing to 3.1 min.", "r²SCAN single point, 2 runs (14 atoms, 196 k-points, spin-polarised, light settings): 14 to 15 s each on 16 vCPUs (AMD EPYC).", "r²SCAN relaxation (7 atoms, 392 k-points, 5 steps): 11 s on 4 vCPUs (AMD EPYC).", "r²SCAN single point with band energies (7 atoms, 500 k-points, bands at 264 k-points): 14 s on 4 vCPUs (AMD EPYC).", "Together these used 23 vCPU-minutes."]}}